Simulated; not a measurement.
{"formula": "BaLaN4", "space_group": "C2", "property": "relaxed structure and formation energy", "method": {"name": "r²SCAN", "program": "dft", "known_error": "On compounds other than oxides and halides in our tests, it missed measured formation enthalpies by 0.06 eV per atom and volumes by 1.6% on average. Its competing phases and elements may have used any of our builds. Put on one zero, their energies agreed within 0.13 meV per atom in nine of ten, but about one magnetic run in fifty ended in another state."}, "notes": ["A learned potential took the relaxation's first steps, and DFT finished it. No distortion of lower symmetry was looked for, except any that an order of spins or orbitals brings, so the crystal may be unstable against one.", "The hull is built from a list of measured and predicted phases of these elements, in the same method. Most of those were relaxed by a learned potential and then loosely by DFT, which in a few left the potential's cell as it was.", "The states at the Fermi level are averaged over about 0.1 eV.", "A label such as N1 counts that element's sites, in the structure's order.", "The formation energy is relative to bcc Ba, double hcp La and N₂ molecules.", "Our list of phases has no other structure of this formula, so none was compared."], "structure": {"cell": {"a": 6.852, "b": 4.218, "c": 6.98, "beta": 103.99}, "sites": [["Ba", "2a", 0, 0, 0], ["La", "2b", 0, 0.4072, 0.5], ["N", "4c", 0.195, 0.8363, 0.6808], ["N", "4c", 0.2059, 0.5607, 0.2255]], "relaxed_in": "r²SCAN", "before_relaxation": {"source": "a calculated one from the Open Quantum Materials Database", "space_group": "C2", "cell": {"a": 6.79, "b": 4.181, "c": 6.937, "beta": 104.02}, "sites": [["Ba", "2a", 0, 0, 0], ["La", "2b", 0, 0.3957, 0.5], ["N", "4c", 0.1939, 0.8252, 0.6802], ["N", "4c", 0.2059, 0.5563, 0.2274]]}}, "values": {"formation_energy_eV_per_atom": -0.833, "energy_above_hull_meV_per_atom": 31, "cohesive_energy_eV_per_atom": 5.02, "band_gap_eV": 0.0, "states_at_fermi_level_per_eV_per_atom": 0.53, "unenhanced_sommerfeld_coefficient_mJ_per_K2_per_mol_of_atoms": 1.25, "density_g_per_cm3": 5.64, "volume_Å3_per_atom": 16.31, "magnetic_order": "none", "dimensions_of_bonding": 3, "is_polar": true, "nearest_neighbours_Å": {"N–N": 1.25, "La–N": 2.42, "Ba–N": 2.61}, "neighbours": {"Ba": "10 N at 2.61 to 3.02 Å", "La": "10 N (2 at 2.42 and 8 at 2.71 to 2.89 Å, the nearest two 83° apart) [2 more N at 3.67 Å]", "N1": "1 N at 1.25 Å, 3 La (1 at 2.42, 1 at 2.71 and 1 at 2.89 Å) and 2 Ba at 2.94 and 3.02 Å", "N2": "1 N at 1.25 Å, 3 Ba (1 at 2.61, 1 at 2.85 and 1 at 3.00 Å) and 2 La at 2.72 and 2.83 Å"}, "shortest_distances_of_other_pairs_Å": {"Ba–La": 3.89}, "lowest_mixture_of_other_formulas": [{"formula": "BaN2", "space_group": "C2/c", "share_of_atoms": 0.5, "formation_energy_eV_per_atom": -0.68, "structure_is_from": "the Materials Project"}, {"formula": "LaN2", "space_group": "C2/c", "share_of_atoms": 0.5, "formation_energy_eV_per_atom": -1.047, "structure_is_from": "OQMD"}], "energy_above_that_mixture_meV_per_atom": 31}, "notes_on_the_results": {"notes": ["Through its 10 N, Ba shares faces with 4 Ba and 2 La, and edges with 2 Ba and 8 La. Through its 10 N, La shares faces with 2 Ba and 4 La, and edges with 8 Ba and 2 La.", "The relaxed crystal is itself among the listed phases, one from OQMD.", "Weak moments appear on a coarse mesh of k-points, but not on the finest."]}, "run_times": {"relaxation_and_ground_state": ["The learned potential PET-MAD, first guess at the structure, which DFT may not use (6 atoms): 12 s on 4 vCPUs (Intel Xeon).", "r²SCAN single point, 4 runs (6 atoms): from 11 s (375 k-points, light settings) to 24 s (375 k-points, spin-polarised, light settings) on 4 vCPUs (AMD EPYC), summing to 62 s.", "r²SCAN single point (6 atoms, 864 k-points, spin-polarised): 17 s on 16 vCPUs (AMD EPYC).", "r²SCAN relaxation, 2 runs (6 atoms): 14 s (864 k-points, 4 steps) and 20 s (405 k-points, spin-polarised, 6 steps) on 16 vCPUs (AMD EPYC).", "r²SCAN single point with band energies (6 atoms, 500 k-points, bands at 554 k-points): 11 s on 16 vCPUs (AMD EPYC).", "Together these used 21 vCPU-minutes."]}}